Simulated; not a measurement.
{"material": "monolayer GeSe on TiC(100)", "family": "contacts to monolayer semiconductors", "design": {"channel": "GeSe", "contact": "TiC", "face": null}, "system": "monolayer GeSe on TiC(100)", "channel": "GeSe", "contact": "TiC", "contact_structure": "rock salt", "contact_face": "(100)", "method": "One unstrained sheet on a slab of the contact, relaxed in r²SCAN+rVV10 by our DFT code, with 0.1 eV of Gaussian smearing, from a structure that the learned potential PET-MAD had chosen and relaxed. The Fermi level and the electrostatic potential are from r²SCAN+rVV10 single points in our DFT code. The work of separation is from r²SCAN+rVV10 single points on the whole and its two parts, in our DFT code. The free sheet's HSE06 band edges, from our DFT code, with corrections for spin–orbit coupling and the k-mesh from r²SCAN+rVV10 in VASP 6.6.1 (our patched build), are placed by the electrostatic potential at the sheet's innermost atoms. The values are the cells' weighted mean.", "check_against_measurements": {"summary": "Against published spectra of 18 monolayers on clean conductors (such as those of Bruix et al.), hole barriers were 0.20 eV off (root mean square, and 0.64 at worst), and the change from one channel to another 0.13 eV off, while three monolayer transistors' electron barriers (Xing et al. and Liu et al.) were 0.16 to 0.63 eV under the calculated ones. The change from one contact to another is much less sure: in those spectra it was 0.23 eV off, no better than predicting no change (0.20), and in devices, mostly of thicker flakes that were calculated as one sheet, it was 0.34 eV off against 0.42, a gain that rests on one laboratory's series, with only 5 of 14 large calculated changes measured at half their size or more. One more measured contact gave no result, as its relaxation didn't settle. A later comparison, with one spectrum each of MoSSe, WSSe, PtTe₂, phosphorene, arsenene and PbI₂ (such as that of Sakano et al.), was worse: their hole barriers were 0.38 eV off (0.73 for phosphorene), and a change of channel 0.41 eV, against 0.73 for predicting none. Beyond those, only the dichalcogenides of Mo and W, PtSe₂, InSe and GaSe were compared. The other properties, the metallic compounds and most of the other contacts weren't.", "properties": {"electron barrier": {"bar": "missed, with an error of 0.23 eV in a change of contact in spectra, against 0.20 for predicting no change, though it met the bar in devices and, over all the spectra, for a change of channel", "least_change_taken_as_resolved": "0.45 eV"}, "hole barrier": {"bar": "missed, with an error of 0.23 eV in a change of contact in spectra, against 0.20 for predicting no change, though it met the bar in devices and, over all the spectra, for a change of channel", "least_change_taken_as_resolved": "0.45 eV"}}, "failed": {"a barrier's change between two contacts, against spectra": "an error in a change of 0.23 eV, against a bar of 0.40 and 0.20 for predicting no change, though it beat that against devices"}}, "limits": "This is an ideal, clean and static contact to an undoped sheet, unlike a metal that is evaporated straight onto one. The free sheet's edges are moved rigidly, which leaves out the contact's screening of the gap and the mixing of their states. Barriers read from transistors can be far lower. Only pure Fe, Co and Ni have spin, and no charge density wave is looked for, though a contact's free top layer can relax into one. The sheet can shift one thin slab's work function by up to about 0.3 eV.", "caution": "Some of these results are doubtful; see the notes after them.", "definitions": "The electron barrier is the sheet's conduction edge less the Fermi level, and the hole barrier the Fermi level less its valence edge. The spacing is between the two facing planes of atoms. Each element of the sheet's lower face counts as a plane of its own, and the spacing is to the mean height of whichever lies lower. The work of separation parts the two without letting either relax.", "free_sheet": {"structure": "puckered", "lattice_A": [3.768, 4.628], "ionisation_energy_eV": 5.114, "electron_affinity_eV": 3.244}, "values": {"electron_barrier_eV": 1.536, "hole_barrier_eV": 0.335, "work_function_of_slab_underside_eV": 4.639, "vacuum_level_change_on_adding_sheet_eV": 0.362, "rigid_work_of_separation_J_per_m2": 0.847, "spacing_between_outer_planes_A": 2.691}, "cells": [{"contact_thickness": "5 planes", "contact_strains": [0.0098, -0.0133], "area_A2": 139.51, "weight": 0.5, "values": {"electron_barrier_eV": 1.546, "hole_barrier_eV": 0.324, "work_function_of_slab_underside_eV": 4.658, "vacuum_level_change_on_adding_sheet_eV": 0.355, "rigid_work_of_separation_J_per_m2": 0.85, "spacing_between_outer_planes_A": 2.69}, "largest_force_eV_per_A": 0.031, "structure_from_learned_potential": {"cell_A": [[0.0, 9.256, 0.0], [-15.073, 0.0, 0.0], [0.0, 0.0, 28.468]], "symbols": ["Ge", "Ge", "Se", "Se", "Ge", "Ge", "Se", "Se", "Ge", "Ge", "Se", "Se", "Ge", "Ge", "Se", "Se", "Ge", "Ge", "Se", "Se", "Ge", "Ge", "Se", "Se", "Ge", "Ge", "Se", "Se", "Ge", "Ge", "Se", "Se", "Ti", "Ti", "Ti", "Ti", "Ti", "Ti", "Ti", "Ti", "Ti", "Ti", "Ti", "Ti", "Ti", "Ti", "Ti", "C", "C", "C", "C", "C", "C", "C", "C", "C", "C", "C", "C", "C", "C", "C", "Ti", "Ti", "Ti", "Ti", "Ti", "Ti", "Ti", "Ti", "Ti", "Ti", "Ti", "Ti", "Ti", "Ti", "Ti", "C", "C", "C", "C", "C", "C", "C", "C", "C", "C", "C", "C", "C", "C", "C", "Ti", "Ti", "Ti", "Ti", "Ti", "Ti", "Ti", "Ti", "Ti", "Ti", "Ti", "Ti", "Ti", "Ti", "Ti", "C", "C", "C", "C", "C", "C", "C", "C", "C", "C", "C", "C", "C", "C", "C", "Ti", "Ti", "Ti", "Ti", "Ti", "Ti", "Ti", "Ti", "Ti", "Ti", "Ti", "Ti", "Ti", "Ti", "Ti", "C", "C", "C", "C", "C", "C", "C", "C", "C", "C", "C", "C", "C", "C", "C", "Ti", "Ti", "Ti", "Ti", "Ti", "Ti", "Ti", "Ti", "Ti", "Ti", "Ti", "Ti", "Ti", "Ti", "Ti", "C", "C", "C", "C", "C", "C", "C", "C", "C", "C", "C", "C", "C", "C", "C"], "positions_A": [[-17.009, 5.771, 18.236], [-15.077, 8.464, 20.891], [-16.933, 6.772, 20.646], [-15.073, 9.135, 18.419], [-16.822, 10.894, 17.902], [-15.073, 12.922, 21.302], [-16.918, 11.283, 21.304], [-15.072, 13.414, 18.603], [-13.132, 5.764, 18.233], [-11.413, 8.516, 20.834], [-13.217, 6.767, 20.645], [-11.333, 9.279, 18.418], [-13.321, 10.891, 17.905], [-11.392, 12.922, 21.413], [-13.225, 11.281, 21.299], [-11.324, 13.367, 18.866], [-9.434, 5.736, 18.373], [-7.544, 8.496, 20.907], [-9.472, 6.837, 20.647], [-7.539, 9.272, 18.526], [-9.462, 11.021, 18.456], [-7.536, 12.868, 21.468], [-9.454, 11.226, 21.064], [-7.535, 13.445, 19.015], [-5.635, 5.739, 18.373], [-3.672, 8.521, 20.834], [-5.602, 6.839, 20.649], [-3.744, 9.287, 18.418], [-5.618, 11.025, 18.458], [-3.68, 12.925, 21.41], [-5.615, 11.227, 21.062], [-3.745, 13.371, 18.863], [-12.063, 6.181, 15.61], [-9.043, 6.171, 15.635], [-6.028, 6.172, 15.635], [-3.009, 6.181, 15.611], [0.0, 6.188, 15.583], [-12.01, 3.126, 15.606], [-9.033, 3.073, 15.624], [-6.038, 3.073, 15.625], [-3.062, 3.126, 15.605], [0.001, 3.169, 15.669], [-12.013, -0.025, 15.662], [-9.026, -0.01, 15.613], [-6.046, -0.01, 15.612], [-3.059, -0.026, 15.661], [0.0, -0.056, 15.7], [-13.544, 1.544, 15.852], [-10.541, 1.548, 15.68], [-7.537, 1.542, 15.67], [-4.533, 1.548, 15.679], [-1.531, 1.544, 15.849], [-13.566, 7.724, 15.669], [-10.545, 7.7, 15.663], [-7.537, 7.695, 15.658], [-4.529, 7.7, 15.662], [-1.508, 7.724, 15.668], [-13.559, 4.626, 15.68], [-10.553, 4.624, 15.684], [-7.537, 4.62, 15.689], [-4.521, 4.624, 15.685], [-1.515, 4.626, 15.68], [-13.566, 7.713, 13.512], [-10.551, 7.713, 13.512], [-7.537, 7.713, 13.512], [-4.522, 7.713, 13.512], [-1.507, 7.713, 13.512], [-13.566, 4.628, 13.512], [-10.551, 4.628, 13.512], [-7.537, 4.628, 13.512], [-4.522, 4.628, 13.512], [-1.507, 4.628, 13.512], [-13.566, 1.543, 13.512], [-10.551, 1.543, 13.512], [-7.537, 1.543, 13.512], [-4.522, 1.543, 13.512], [-1.507, 1.543, 13.512], [0.0, 3.085, 13.536], [-12.059, 3.085, 13.536], [-9.044, 3.085, 13.536], [-6.029, 3.085, 13.536], [-3.015, 3.085, 13.536], [0.0, 0.0, 13.536], [-12.059, 0.0, 13.536], [-9.044, 0.0, 13.536], [-6.029, 0.0, 13.536], [-3.015, 0.0, 13.536], [0.0, 6.17, 13.536], [-12.059, 6.17, 13.536], [-9.044, 6.17, 13.536], [-6.029, 6.17, 13.536], [-3.015, 6.17, 13.536], [0.0, 0.0, 11.35], [-12.059, 0.0, 11.35], [-9.044, 0.0, 11.35], [-6.029, 0.0, 11.35], [-3.015, 0.0, 11.35], [0.0, 6.17, 11.35], [-12.059, 6.17, 11.35], [-9.044, 6.17, 11.35], [-6.029, 6.17, 11.35], [-3.015, 6.17, 11.35], [0.0, 3.085, 11.35], [-12.059, 3.085, 11.35], [-9.044, 3.085, 11.35], [-6.029, 3.085, 11.35], [-3.015, 3.085, 11.35], [-1.507, 4.628, 11.352], [-13.566, 4.628, 11.352], [-10.551, 4.628, 11.352], [-7.537, 4.628, 11.352], [-4.522, 4.628, 11.352], [-1.507, 1.543, 11.352], [-13.566, 1.543, 11.352], [-10.551, 1.543, 11.352], [-7.537, 1.543, 11.352], [-4.522, 1.543, 11.352], [-1.507, 7.713, 11.352], [-13.566, 7.713, 11.352], [-10.551, 7.713, 11.352], [-7.537, 7.713, 11.352], [-4.522, 7.713, 11.352], [-1.507, 1.543, 9.196], [-13.566, 1.543, 9.196], [-10.551, 1.543, 9.196], [-7.537, 1.543, 9.196], [-4.522, 1.543, 9.196], [-1.507, 7.713, 9.196], [-13.566, 7.713, 9.196], [-10.551, 7.713, 9.196], [-7.537, 7.713, 9.196], [-4.522, 7.713, 9.196], [-1.507, 4.628, 9.196], [-13.566, 4.628, 9.196], [-10.551, 4.628, 9.196], [-7.537, 4.628, 9.196], [-4.522, 4.628, 9.196], [-3.015, 6.17, 9.184], [0.0, 6.17, 9.184], [-12.059, 6.17, 9.184], [-9.044, 6.17, 9.184], [-6.029, 6.17, 9.184], [-3.015, 3.085, 9.184], [0.0, 3.085, 9.184], [-12.059, 3.085, 9.184], [-9.044, 3.085, 9.184], [-6.029, 3.085, 9.184], [-3.015, 0.0, 9.184], [0.0, 0.0, 9.184], [-12.059, 0.0, 9.184], [-9.044, 0.0, 9.184], [-6.029, 0.0, 9.184], [-3.015, 3.085, 7.101], [0.0, 3.085, 7.101], [-12.059, 3.085, 7.101], [-9.044, 3.085, 7.101], [-6.029, 3.085, 7.101], [-3.015, 0.0, 7.101], [0.0, 0.0, 7.101], [-12.059, 0.0, 7.101], [-9.044, 0.0, 7.101], [-6.029, 0.0, 7.101], [-3.015, 6.17, 7.101], [0.0, 6.17, 7.101], [-12.059, 6.17, 7.101], [-9.044, 6.17, 7.101], [-6.029, 6.17, 7.101], [-4.522, 7.713, 7.0], [-1.507, 7.713, 7.0], [-13.566, 7.713, 7.0], [-10.551, 7.713, 7.0], [-7.537, 7.713, 7.0], [-4.522, 4.628, 7.0], [-1.507, 4.628, 7.0], [-13.566, 4.628, 7.0], [-10.551, 4.628, 7.0], [-7.537, 4.628, 7.0], [-4.522, 1.543, 7.0], [-1.507, 1.543, 7.0], [-13.566, 1.543, 7.0], [-10.551, 1.543, 7.0], [-7.537, 1.543, 7.0]]}, "structure_after_dft": {"cell_A": [[0.0, 9.256, 0.0], [-15.073, 0.0, 0.0], [0.0, 0.0, 28.468]], "symbols": ["Ge", "Ge", "Se", "Se", "Ge", "Ge", "Se", "Se", "Ge", "Ge", "Se", "Se", "Ge", "Ge", "Se", "Se", "Ge", "Ge", "Se", "Se", "Ge", "Ge", "Se", "Se", "Ge", "Ge", "Se", "Se", "Ge", "Ge", "Se", "Se", "Ti", "Ti", "Ti", "Ti", "Ti", "Ti", "Ti", "Ti", "Ti", "Ti", "Ti", "Ti", "Ti", "Ti", "Ti", "C", "C", "C", "C", "C", "C", "C", "C", "C", "C", "C", "C", "C", "C", "C", "Ti", "Ti", "Ti", "Ti", "Ti", "Ti", "Ti", "Ti", "Ti", "Ti", "Ti", "Ti", "Ti", "Ti", "Ti", "C", "C", "C", "C", "C", "C", "C", "C", "C", "C", "C", "C", "C", "C", "C", "Ti", "Ti", "Ti", "Ti", "Ti", "Ti", "Ti", "Ti", "Ti", "Ti", "Ti", "Ti", "Ti", "Ti", "Ti", "C", "C", "C", "C", "C", "C", "C", "C", "C", "C", "C", "C", "C", "C", "C", "Ti", "Ti", "Ti", "Ti", "Ti", "Ti", "Ti", "Ti", "Ti", "Ti", "Ti", "Ti", "Ti", "Ti", "Ti", "C", "C", "C", "C", "C", "C", "C", "C", "C", "C", "C", "C", "C", "C", "C", "Ti", "Ti", "Ti", "Ti", "Ti", "Ti", "Ti", "Ti", "Ti", "Ti", "Ti", "Ti", "Ti", "Ti", "Ti", "C", "C", "C", "C", "C", "C", "C", "C", "C", "C", "C", "C", "C", "C", "C"], "positions_A": [[-17.016, 5.899, 18.418], [-15.07, 8.588, 20.956], [-16.925, 6.828, 20.797], [-15.07, 9.033, 18.422], [-16.821, 10.855, 17.999], [-15.069, 12.942, 21.363], [-16.907, 11.28, 21.336], [-15.07, 13.529, 18.697], [-13.123, 5.898, 18.418], [-11.402, 8.591, 20.912], [-13.215, 6.829, 20.796], [-11.326, 9.23, 18.436], [-13.32, 10.856, 17.999], [-11.365, 12.925, 21.413], [-13.232, 11.279, 21.336], [-11.328, 13.421, 18.883], [-9.417, 5.818, 18.453], [-7.532, 8.498, 20.971], [-9.478, 6.844, 20.732], [-7.532, 9.218, 18.553], [-9.44, 10.982, 18.504], [-7.533, 12.89, 21.476], [-9.453, 11.217, 21.092], [-7.533, 13.479, 19.033], [-5.65, 5.818, 18.452], [-3.664, 8.59, 20.913], [-5.588, 6.843, 20.732], [-3.74, 9.229, 18.436], [-5.626, 10.982, 18.504], [-3.7, 12.926, 21.411], [-5.612, 11.218, 21.093], [-3.738, 13.421, 18.88], [-12.07, 6.18, 15.602], [-9.049, 6.17, 15.624], [-6.024, 6.17, 15.624], [-3.003, 6.18, 15.602], [-0.0, 6.182, 15.572], [-12.029, 3.118, 15.602], [-9.037, 3.073, 15.607], [-6.036, 3.073, 15.607], [-3.044, 3.118, 15.602], [0.0, 3.15, 15.634], [-12.021, -0.022, 15.629], [-9.028, -0.016, 15.592], [-6.045, -0.016, 15.592], [-3.052, -0.022, 15.63], [0.0, -0.036, 15.663], [-13.537, 1.543, 15.85], [-10.532, 1.546, 15.679], [-7.537, 1.541, 15.672], [-4.541, 1.546, 15.679], [-1.536, 1.543, 15.85], [-13.563, 7.706, 15.656], [-10.539, 7.699, 15.66], [-7.537, 7.697, 15.657], [-4.535, 7.699, 15.66], [-1.51, 7.706, 15.656], [-13.56, 4.638, 15.672], [-10.548, 4.623, 15.685], [-7.537, 4.617, 15.698], [-4.525, 4.623, 15.684], [-1.513, 4.638, 15.672], [-13.566, 7.713, 13.491], [-10.551, 7.713, 13.491], [-7.537, 7.713, 13.491], [-4.522, 7.713, 13.491], [-1.507, 7.713, 13.491], [-13.566, 4.628, 13.491], [-10.551, 4.628, 13.491], [-7.537, 4.628, 13.491], [-4.522, 4.628, 13.491], [-1.507, 4.628, 13.491], [-13.566, 1.543, 13.491], [-10.551, 1.543, 13.491], [-7.537, 1.543, 13.491], [-4.522, 1.543, 13.491], [-1.507, 1.543, 13.491], [0.0, 3.085, 13.521], [-12.059, 3.085, 13.521], [-9.044, 3.085, 13.521], [-6.029, 3.085, 13.521], [-3.015, 3.085, 13.521], [0.0, 0.0, 13.521], [-12.059, 0.0, 13.521], [-9.044, 0.0, 13.521], [-6.029, 0.0, 13.521], [-3.015, 0.0, 13.521], [0.0, 6.17, 13.521], [-12.059, 6.17, 13.521], [-9.044, 6.17, 13.521], [-6.029, 6.17, 13.521], [-3.015, 6.17, 13.521], [0.0, 0.0, 11.347], [-12.059, 0.0, 11.347], [-9.044, 0.0, 11.347], [-6.029, 0.0, 11.347], [-3.015, 0.0, 11.347], [0.0, 6.17, 11.347], [-12.059, 6.17, 11.347], [-9.044, 6.17, 11.347], [-6.029, 6.17, 11.347], [-3.015, 6.17, 11.347], [0.0, 3.085, 11.347], [-12.059, 3.085, 11.347], [-9.044, 3.085, 11.347], [-6.029, 3.085, 11.347], [-3.015, 3.085, 11.347], [-1.507, 4.628, 11.344], [-13.566, 4.628, 11.344], [-10.551, 4.628, 11.344], [-7.537, 4.628, 11.344], [-4.522, 4.628, 11.344], [-1.507, 1.543, 11.344], [-13.566, 1.543, 11.344], [-10.551, 1.543, 11.344], [-7.537, 1.543, 11.344], [-4.522, 1.543, 11.344], [-1.507, 7.713, 11.344], [-13.566, 7.713, 11.344], [-10.551, 7.713, 11.344], [-7.537, 7.713, 11.344], [-4.522, 7.713, 11.344], [-1.507, 1.543, 9.201], [-13.566, 1.543, 9.201], [-10.551, 1.543, 9.201], [-7.537, 1.543, 9.201], [-4.522, 1.543, 9.201], [-1.507, 7.713, 9.201], [-13.566, 7.713, 9.201], [-10.551, 7.713, 9.201], [-7.537, 7.713, 9.201], [-4.522, 7.713, 9.201], [-1.507, 4.628, 9.201], [-13.566, 4.628, 9.201], [-10.551, 4.628, 9.201], [-7.537, 4.628, 9.201], [-4.522, 4.628, 9.201], [-3.015, 6.17, 9.173], [0.0, 6.17, 9.173], [-12.059, 6.17, 9.173], [-9.044, 6.17, 9.173], [-6.029, 6.17, 9.173], [-3.015, 3.085, 9.173], [0.0, 3.085, 9.173], [-12.059, 3.085, 9.173], [-9.044, 3.085, 9.173], [-6.029, 3.085, 9.173], [-3.015, 0.0, 9.173], [0.0, 0.0, 9.173], [-12.059, 0.0, 9.173], [-9.044, 0.0, 9.173], [-6.029, 0.0, 9.173], [-3.015, 3.085, 7.095], [0.0, 3.085, 7.095], [-12.059, 3.085, 7.095], [-9.044, 3.085, 7.095], [-6.029, 3.085, 7.095], [-3.015, 0.0, 7.095], [0.0, 0.0, 7.095], [-12.059, 0.0, 7.095], [-9.044, 0.0, 7.095], [-6.029, 0.0, 7.095], [-3.015, 6.17, 7.095], [0.0, 6.17, 7.095], [-12.059, 6.17, 7.095], [-9.044, 6.17, 7.095], [-6.029, 6.17, 7.095], [-4.522, 7.713, 6.992], [-1.507, 7.713, 6.992], [-13.566, 7.713, 6.992], [-10.551, 7.713, 6.992], [-7.537, 7.713, 6.992], [-4.522, 4.628, 6.992], [-1.507, 4.628, 6.992], [-13.566, 4.628, 6.992], [-10.551, 4.628, 6.992], [-7.537, 4.628, 6.992], [-4.522, 1.543, 6.992], [-1.507, 1.543, 6.992], [-13.566, 1.543, 6.992], [-10.551, 1.543, 6.992], [-7.537, 1.543, 6.992]]}}, {"contact_thickness": "6 planes", "contact_strains": [0.0098, -0.0133], "area_A2": 139.51, "weight": 0.5, "values": {"electron_barrier_eV": 1.526, "hole_barrier_eV": 0.345, "work_function_of_slab_underside_eV": 4.619, "vacuum_level_change_on_adding_sheet_eV": 0.37, "rigid_work_of_separation_J_per_m2": 0.844, "spacing_between_outer_planes_A": 2.693}, "largest_force_eV_per_A": 0.039, "structure_from_learned_potential": {"cell_A": [[0.0, 9.256, 0.0], [-15.073, 0.0, 0.0], [0.0, 0.0, 30.642]], "symbols": ["Ge", "Ge", "Se", "Se", "Ge", "Ge", "Se", "Se", "Ge", "Ge", "Se", "Se", "Ge", "Ge", "Se", "Se", "Ge", "Ge", "Se", "Se", "Ge", "Ge", "Se", "Se", "Ge", "Ge", "Se", "Se", "Ge", "Ge", "Se", "Se", "Ti", "Ti", "Ti", "Ti", "Ti", "Ti", "Ti", "Ti", "Ti", "Ti", "Ti", "Ti", "Ti", "Ti", "Ti", "C", "C", "C", "C", "C", "C", "C", "C", "C", "C", "C", "C", "C", "C", "C", "Ti", "Ti", "Ti", "Ti", "Ti", "Ti", "Ti", "Ti", "Ti", "Ti", "Ti", "Ti", "Ti", "Ti", "Ti", "C", "C", "C", "C", "C", "C", "C", "C", "C", "C", "C", "C", "C", "C", "C", "Ti", "Ti", "Ti", "Ti", "Ti", "Ti", "Ti", "Ti", "Ti", "Ti", "Ti", "Ti", "Ti", "Ti", "Ti", "C", "C", "C", "C", "C", "C", "C", "C", "C", "C", "C", "C", "C", "C", "C", "Ti", "Ti", "Ti", "Ti", "Ti", "Ti", "Ti", "Ti", "Ti", "Ti", "Ti", "Ti", "Ti", "Ti", "Ti", "C", "C", "C", "C", "C", "C", "C", "C", "C", "C", "C", "C", "C", "C", "C", "Ti", "Ti", "Ti", "Ti", "Ti", "Ti", "Ti", "Ti", "Ti", "Ti", "Ti", "Ti", "Ti", "Ti", "Ti", "C", "C", "C", "C", "C", "C", "C", "C", "C", "C", "C", "C", "C", "C", "C", "Ti", "Ti", "Ti", "Ti", "Ti", "Ti", "Ti", "Ti", "Ti", "Ti", "Ti", "Ti", "Ti", "Ti", "Ti", "C", "C", "C", "C", "C", "C", "C", "C", "C", "C", "C", "C", "C", "C", "C"], "positions_A": [[-17.008, 5.771, 20.412], [-15.076, 8.464, 23.069], [-16.933, 6.771, 22.826], [-15.073, 9.133, 20.597], [-16.822, 10.892, 20.08], [-15.073, 12.92, 23.48], [-16.918, 11.282, 23.486], [-15.072, 13.412, 20.779], [-13.133, 5.763, 20.409], [-11.413, 8.515, 23.012], [-13.217, 6.766, 22.825], [-11.332, 9.277, 20.595], [-13.321, 10.89, 20.083], [-11.393, 12.921, 23.589], [-13.225, 11.279, 23.478], [-11.324, 13.366, 21.041], [-9.435, 5.735, 20.549], [-7.543, 8.496, 23.085], [-9.471, 6.836, 22.824], [-7.538, 9.272, 20.703], [-9.462, 11.019, 20.634], [-7.536, 12.87, 23.642], [-9.453, 11.227, 23.241], [-7.534, 13.444, 21.189], [-5.633, 5.739, 20.55], [-3.672, 8.521, 23.012], [-5.602, 6.839, 22.826], [-3.743, 9.286, 20.595], [-5.617, 11.025, 20.636], [-3.68, 12.925, 23.587], [-5.615, 11.228, 23.239], [-3.743, 13.37, 21.039], [-12.062, 6.181, 17.786], [-9.043, 6.171, 17.811], [-6.028, 6.172, 17.811], [-3.009, 6.181, 17.787], [0.001, 6.188, 17.759], [-12.01, 3.126, 17.782], [-9.033, 3.073, 17.8], [-6.038, 3.073, 17.801], [-3.062, 3.126, 17.782], [0.001, 3.169, 17.846], [-12.013, -0.025, 17.838], [-9.026, -0.01, 17.789], [-6.046, -0.01, 17.788], [-3.059, -0.026, 17.837], [0.001, -0.056, 17.877], [-13.543, 1.544, 18.031], [-10.541, 1.548, 17.857], [-7.536, 1.542, 17.847], [-4.533, 1.548, 17.857], [-1.531, 1.544, 18.028], [-13.566, 7.724, 17.846], [-10.545, 7.7, 17.84], [-7.537, 7.695, 17.835], [-4.529, 7.7, 17.84], [-1.508, 7.724, 17.845], [-13.559, 4.626, 17.857], [-10.553, 4.624, 17.861], [-7.537, 4.62, 17.866], [-4.521, 4.624, 17.862], [-1.515, 4.626, 17.858], [-13.566, 7.713, 15.686], [-10.551, 7.713, 15.686], [-7.537, 7.713, 15.686], [-4.522, 7.713, 15.686], [-1.507, 7.713, 15.686], [-13.566, 4.628, 15.686], [-10.551, 4.628, 15.686], [-7.537, 4.628, 15.686], [-4.522, 4.628, 15.686], [-1.507, 4.628, 15.686], [-13.566, 1.543, 15.686], [-10.551, 1.543, 15.686], [-7.537, 1.543, 15.686], [-4.522, 1.543, 15.686], [-1.507, 1.543, 15.686], [0.0, 3.085, 15.713], [-12.059, 3.085, 15.713], [-9.044, 3.085, 15.713], [-6.029, 3.085, 15.713], [-3.015, 3.085, 15.713], [0.0, 0.0, 15.713], [-12.059, 0.0, 15.713], [-9.044, 0.0, 15.713], [-6.029, 0.0, 15.713], [-3.015, 0.0, 15.713], [0.0, 6.17, 15.713], [-12.059, 6.17, 15.713], [-9.044, 6.17, 15.713], [-6.029, 6.17, 15.713], [-3.015, 6.17, 15.713], [0.0, 0.0, 13.526], [-12.059, 0.0, 13.526], [-9.044, 0.0, 13.526], [-6.029, 0.0, 13.526], [-3.015, 0.0, 13.526], [0.0, 6.17, 13.526], [-12.059, 6.17, 13.526], [-9.044, 6.17, 13.526], [-6.029, 6.17, 13.526], [-3.015, 6.17, 13.526], [0.0, 3.085, 13.526], [-12.059, 3.085, 13.526], [-9.044, 3.085, 13.526], [-6.029, 3.085, 13.526], [-3.015, 3.085, 13.526], [-1.507, 4.628, 13.534], [-13.566, 4.628, 13.534], [-10.551, 4.628, 13.534], [-7.537, 4.628, 13.534], [-4.522, 4.628, 13.534], [-1.507, 1.543, 13.534], [-13.566, 1.543, 13.534], [-10.551, 1.543, 13.534], [-7.537, 1.543, 13.534], [-4.522, 1.543, 13.534], [-1.507, 7.713, 13.534], [-13.566, 7.713, 13.534], [-10.551, 7.713, 13.534], [-7.537, 7.713, 13.534], [-4.522, 7.713, 13.534], [-1.507, 1.543, 11.355], [-13.566, 1.543, 11.355], [-10.551, 1.543, 11.355], [-7.537, 1.543, 11.355], [-4.522, 1.543, 11.355], [-1.507, 7.713, 11.355], [-13.566, 7.713, 11.355], [-10.551, 7.713, 11.355], [-7.537, 7.713, 11.355], [-4.522, 7.713, 11.355], [-1.507, 4.628, 11.355], [-13.566, 4.628, 11.355], [-10.551, 4.628, 11.355], [-7.537, 4.628, 11.355], [-4.522, 4.628, 11.355], [-3.015, 6.17, 11.351], [0.0, 6.17, 11.351], [-12.059, 6.17, 11.351], [-9.044, 6.17, 11.351], [-6.029, 6.17, 11.351], [-3.015, 3.085, 11.351], [0.0, 3.085, 11.351], [-12.059, 3.085, 11.351], [-9.044, 3.085, 11.351], [-6.029, 3.085, 11.351], [-3.015, 0.0, 11.351], [0.0, 0.0, 11.351], [-12.059, 0.0, 11.351], [-9.044, 0.0, 11.351], [-6.029, 0.0, 11.351], [-3.015, 3.085, 9.198], [0.0, 3.085, 9.198], [-12.059, 3.085, 9.198], [-9.044, 3.085, 9.198], [-6.029, 3.085, 9.198], [-3.015, 0.0, 9.198], [0.0, 0.0, 9.198], [-12.059, 0.0, 9.198], [-9.044, 0.0, 9.198], [-6.029, 0.0, 9.198], [-3.015, 6.17, 9.198], [0.0, 6.17, 9.198], [-12.059, 6.17, 9.198], [-9.044, 6.17, 9.198], [-6.029, 6.17, 9.198], [-4.522, 7.713, 9.183], [-1.507, 7.713, 9.183], [-13.566, 7.713, 9.183], [-10.551, 7.713, 9.183], [-7.537, 7.713, 9.183], [-4.522, 4.628, 9.183], [-1.507, 4.628, 9.183], [-13.566, 4.628, 9.183], [-10.551, 4.628, 9.183], [-7.537, 4.628, 9.183], [-4.522, 1.543, 9.183], [-1.507, 1.543, 9.183], [-13.566, 1.543, 9.183], [-10.551, 1.543, 9.183], [-7.537, 1.543, 9.183], [-4.522, 4.628, 7.101], [-1.507, 4.628, 7.101], [-13.566, 4.628, 7.101], [-10.551, 4.628, 7.101], [-7.537, 4.628, 7.101], [-4.522, 1.543, 7.101], [-1.507, 1.543, 7.101], [-13.566, 1.543, 7.101], [-10.551, 1.543, 7.101], [-7.537, 1.543, 7.101], [-4.522, 7.713, 7.101], [-1.507, 7.713, 7.101], [-13.566, 7.713, 7.101], [-10.551, 7.713, 7.101], [-7.537, 7.713, 7.101], [-6.029, 0.0, 7.0], [-3.015, 0.0, 7.0], [0.0, 0.0, 7.0], [-12.059, 0.0, 7.0], [-9.044, 0.0, 7.0], [-6.029, 6.17, 7.0], [-3.015, 6.17, 7.0], [0.0, 6.17, 7.0], [-12.059, 6.17, 7.0], [-9.044, 6.17, 7.0], [-6.029, 3.085, 7.0], [-3.015, 3.085, 7.0], [0.0, 3.085, 7.0], [-12.059, 3.085, 7.0], [-9.044, 3.085, 7.0]]}, "structure_after_dft": {"cell_A": [[0.0, 9.256, 0.0], [-15.073, 0.0, 0.0], [0.0, 0.0, 30.642]], "symbols": ["Ge", "Ge", "Se", "Se", "Ge", "Ge", "Se", "Se", "Ge", "Ge", "Se", "Se", "Ge", "Ge", "Se", "Se", "Ge", "Ge", "Se", "Se", "Ge", "Ge", "Se", "Se", "Ge", "Ge", "Se", "Se", "Ge", "Ge", "Se", "Se", "Ti", "Ti", "Ti", "Ti", "Ti", "Ti", "Ti", "Ti", "Ti", "Ti", "Ti", "Ti", "Ti", "Ti", "Ti", "C", "C", "C", "C", "C", "C", "C", "C", "C", "C", "C", "C", "C", "C", "C", "Ti", "Ti", "Ti", "Ti", "Ti", "Ti", "Ti", "Ti", "Ti", "Ti", "Ti", "Ti", "Ti", "Ti", "Ti", "C", "C", "C", "C", "C", "C", "C", "C", "C", "C", "C", "C", "C", "C", "C", "Ti", "Ti", "Ti", "Ti", "Ti", "Ti", "Ti", "Ti", "Ti", "Ti", "Ti", "Ti", "Ti", "Ti", "Ti", "C", "C", "C", "C", "C", "C", "C", "C", "C", "C", "C", "C", "C", "C", "C", "Ti", "Ti", "Ti", "Ti", "Ti", "Ti", "Ti", "Ti", "Ti", "Ti", "Ti", "Ti", "Ti", "Ti", "Ti", "C", "C", "C", "C", "C", "C", "C", "C", "C", "C", "C", "C", "C", "C", "C", "Ti", "Ti", "Ti", "Ti", "Ti", "Ti", "Ti", "Ti", "Ti", "Ti", "Ti", "Ti", "Ti", "Ti", "Ti", "C", "C", "C", "C", "C", "C", "C", "C", "C", "C", "C", "C", "C", "C", "C", "Ti", "Ti", "Ti", "Ti", "Ti", "Ti", "Ti", "Ti", "Ti", "Ti", "Ti", "Ti", "Ti", "Ti", "Ti", "C", "C", "C", "C", "C", "C", "C", "C", "C", "C", "C", "C", "C", "C", "C"], "positions_A": [[-17.016, 5.902, 20.593], [-15.07, 8.576, 23.136], [-16.928, 6.821, 22.975], [-15.07, 9.002, 20.595], [-16.817, 10.833, 20.185], [-15.069, 12.946, 23.524], [-16.904, 11.278, 23.484], [-15.07, 13.531, 20.86], [-13.122, 5.9, 20.592], [-11.4, 8.584, 23.088], [-13.211, 6.821, 22.974], [-11.323, 9.221, 20.606], [-13.324, 10.834, 20.185], [-11.367, 12.921, 23.575], [-13.235, 11.278, 23.484], [-11.33, 13.414, 21.047], [-9.418, 5.815, 20.624], [-7.532, 8.49, 23.146], [-9.48, 6.837, 22.905], [-7.532, 9.208, 20.728], [-9.435, 10.977, 20.675], [-7.533, 12.887, 23.646], [-9.452, 11.213, 23.261], [-7.533, 13.477, 21.202], [-5.65, 5.815, 20.624], [-3.666, 8.584, 23.088], [-5.586, 6.836, 22.905], [-3.744, 9.22, 20.606], [-5.63, 10.977, 20.675], [-3.698, 12.922, 23.573], [-5.613, 11.214, 23.262], [-3.735, 13.414, 21.044], [-12.071, 6.179, 17.772], [-9.048, 6.17, 17.793], [-6.025, 6.17, 17.793], [-3.002, 6.179, 17.772], [-0.0, 6.181, 17.74], [-12.029, 3.118, 17.772], [-9.037, 3.072, 17.776], [-6.036, 3.072, 17.776], [-3.044, 3.118, 17.772], [0.0, 3.151, 17.807], [-12.022, -0.021, 17.8], [-9.028, -0.015, 17.761], [-6.045, -0.015, 17.761], [-3.052, -0.021, 17.8], [0.0, -0.036, 17.837], [-13.536, 1.544, 18.032], [-10.533, 1.545, 17.851], [-7.537, 1.54, 17.845], [-4.54, 1.545, 17.852], [-1.537, 1.544, 18.033], [-13.563, 7.705, 17.831], [-10.538, 7.699, 17.834], [-7.537, 7.696, 17.832], [-4.535, 7.699, 17.834], [-1.51, 7.705, 17.831], [-13.56, 4.637, 17.844], [-10.549, 4.622, 17.858], [-7.537, 4.616, 17.872], [-4.524, 4.622, 17.858], [-1.512, 4.637, 17.843], [-13.566, 7.713, 15.659], [-10.551, 7.713, 15.659], [-7.537, 7.713, 15.659], [-4.522, 7.713, 15.659], [-1.507, 7.713, 15.659], [-13.566, 4.628, 15.659], [-10.551, 4.628, 15.659], [-7.537, 4.628, 15.659], [-4.522, 4.628, 15.659], [-1.507, 4.628, 15.659], [-13.566, 1.543, 15.659], [-10.551, 1.543, 15.659], [-7.537, 1.543, 15.659], [-4.522, 1.543, 15.659], [-1.507, 1.543, 15.659], [0.0, 3.085, 15.693], [-12.059, 3.085, 15.693], [-9.044, 3.085, 15.693], [-6.029, 3.085, 15.693], [-3.015, 3.085, 15.693], [0.0, 0.0, 15.693], [-12.059, 0.0, 15.693], [-9.044, 0.0, 15.693], [-6.029, 0.0, 15.693], [-3.015, 0.0, 15.693], [0.0, 6.17, 15.693], [-12.059, 6.17, 15.693], [-9.044, 6.17, 15.693], [-6.029, 6.17, 15.693], [-3.015, 6.17, 15.693], [0.0, 0.0, 13.514], [-12.059, 0.0, 13.514], [-9.044, 0.0, 13.514], [-6.029, 0.0, 13.514], [-3.015, 0.0, 13.514], [0.0, 6.17, 13.514], [-12.059, 6.17, 13.514], [-9.044, 6.17, 13.514], [-6.029, 6.17, 13.514], [-3.015, 6.17, 13.514], [0.0, 3.085, 13.514], [-12.059, 3.085, 13.514], [-9.044, 3.085, 13.514], [-6.029, 3.085, 13.514], [-3.015, 3.085, 13.514], [-1.507, 4.628, 13.525], [-13.566, 4.628, 13.525], [-10.551, 4.628, 13.525], [-7.537, 4.628, 13.525], [-4.522, 4.628, 13.525], [-1.507, 1.543, 13.525], [-13.566, 1.543, 13.525], [-10.551, 1.543, 13.525], [-7.537, 1.543, 13.525], [-4.522, 1.543, 13.525], [-1.507, 7.713, 13.525], [-13.566, 7.713, 13.525], [-10.551, 7.713, 13.525], [-7.537, 7.713, 13.525], [-4.522, 7.713, 13.525], [-1.507, 1.543, 11.361], [-13.566, 1.543, 11.361], [-10.551, 1.543, 11.361], [-7.537, 1.543, 11.361], [-4.522, 1.543, 11.361], [-1.507, 7.713, 11.361], [-13.566, 7.713, 11.361], [-10.551, 7.713, 11.361], [-7.537, 7.713, 11.361], [-4.522, 7.713, 11.361], [-1.507, 4.628, 11.361], [-13.566, 4.628, 11.361], [-10.551, 4.628, 11.361], [-7.537, 4.628, 11.361], [-4.522, 4.628, 11.361], [-3.015, 6.17, 11.348], [0.0, 6.17, 11.348], [-12.059, 6.17, 11.348], [-9.044, 6.17, 11.348], [-6.029, 6.17, 11.348], [-3.015, 3.085, 11.348], [0.0, 3.085, 11.348], [-12.059, 3.085, 11.348], [-9.044, 3.085, 11.348], [-6.029, 3.085, 11.348], [-3.015, 0.0, 11.348], [0.0, 0.0, 11.348], [-12.059, 0.0, 11.348], [-9.044, 0.0, 11.348], [-6.029, 0.0, 11.348], [-3.015, 3.085, 9.215], [0.0, 3.085, 9.215], [-12.059, 3.085, 9.215], [-9.044, 3.085, 9.215], [-6.029, 3.085, 9.215], [-3.015, 0.0, 9.215], [0.0, 0.0, 9.215], [-12.059, 0.0, 9.215], [-9.044, 0.0, 9.215], [-6.029, 0.0, 9.215], [-3.015, 6.17, 9.215], [0.0, 6.17, 9.215], [-12.059, 6.17, 9.215], [-9.044, 6.17, 9.215], [-6.029, 6.17, 9.215], [-4.522, 7.713, 9.183], [-1.507, 7.713, 9.183], [-13.566, 7.713, 9.183], [-10.551, 7.713, 9.183], [-7.537, 7.713, 9.183], [-4.522, 4.628, 9.183], [-1.507, 4.628, 9.183], [-13.566, 4.628, 9.183], [-10.551, 4.628, 9.183], [-7.537, 4.628, 9.183], [-4.522, 1.543, 9.183], [-1.507, 1.543, 9.183], [-13.566, 1.543, 9.183], [-10.551, 1.543, 9.183], [-7.537, 1.543, 9.183], [-4.522, 4.628, 7.107], [-1.507, 4.628, 7.107], [-13.566, 4.628, 7.107], [-10.551, 4.628, 7.107], [-7.537, 4.628, 7.107], [-4.522, 1.543, 7.107], [-1.507, 1.543, 7.107], [-13.566, 1.543, 7.107], [-10.551, 1.543, 7.107], [-7.537, 1.543, 7.107], [-4.522, 7.713, 7.107], [-1.507, 7.713, 7.107], [-13.566, 7.713, 7.107], [-10.551, 7.713, 7.107], [-7.537, 7.713, 7.107], [-6.029, 0.0, 7.001], [-3.015, 0.0, 7.001], [0.0, 0.0, 7.001], [-12.059, 0.0, 7.001], [-9.044, 0.0, 7.001], [-6.029, 6.17, 7.001], [-3.015, 6.17, 7.001], [0.0, 6.17, 7.001], [-12.059, 6.17, 7.001], [-9.044, 6.17, 7.001], [-6.029, 3.085, 7.001], [-3.015, 3.085, 7.001], [0.0, 3.085, 7.001], [-12.059, 3.085, 7.001], [-9.044, 3.085, 7.001]]}}], "notes_on_the_results": {"notes": ["in the first cell, the atoms of the sheet's two lowest planes lie from 2.35 to 3.38 Å over the contact's top plane, and the barriers are means over places that differ by up to 0.38 eV", "in the second cell, the atoms of the sheet's two lowest planes lie from 2.36 to 3.38 Å over the contact's top plane, and the barriers are means over places that differ by up to 0.37 eV", "a bond in the sheet has changed by over 10%, so the barriers only say where the free sheet's edges would lie"]}, "run_times": ["starting structure from the learned potential PET-MAD, 2 runs (182 to 212 atoms): 99 to 115 s each on 16 vCPUs (AMD EPYC).", "r²SCAN+rVV10 relaxation in our DFT code, 2 runs (182 to 212 atoms): 712 to 1,141 s each on 60 vCPUs (AMD EPYC, Intel Xeon).", "r²SCAN+rVV10 single point in our DFT code, 2 runs (182 to 212 atoms): 245 to 315 s each on 60 vCPUs (AMD EPYC).", "r²SCAN+rVV10 single points on the whole and its two parts in our DFT code, 2 runs (182 to 212 atoms): 335 to 368 s each on 60 vCPUs (AMD EPYC)."]}